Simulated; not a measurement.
{"formula": "LuVO4", "space_group": "I4_1/amd", "property": "point defect", "of": {"defect": "Lu on V's site"}, "method": {"name": "r²SCAN supercell at one k-point, searched from several starting structures in PBEsol, relaxed in VASP, given its energies by single points in our DFT code, corrected for its size, and set against HSE06's band edges", "program": "VASP 6.6.1 for the supercells' structures, with our DFT code for their energies, our DFT code for the band edges and the permittivity, and pydefect 0.10.1 for the correction", "known_error": "This sort of defect wasn't checked systematically, but donors' levels deeper than 0.1 eV were 0.4 eV from measured ones on average, and anion vacancies' 0.6 eV, and localised holes were up to 0.8 eV too deep; formation energies were 0.5 eV off for Schottky and Frenkel pairs, nearly all in halides, and a like calculation of neutral oxygen vacancies was 0.8 eV off. All those tests but the oxygen vacancies' had VASP's energies for the supercells, and not our DFT code's. The cells weren't relaxed again in our DFT code, which would usually change the energies only slightly."}, "notes": ["Charges from +4 to −2 were calculated, in a supercell of 72 atoms whose images lie 9.9 Å apart. There, at one mean-value k-point, away from Γ, VASP relaxed 24 defect structures with PBEsol, and then, with r²SCAN, the best at each charge that the defect held. A relaxation stops, often at its first step in the second functional, once it is predicted to gain under 4 meV more in the first or 8 meV in the second, and that gain is counted. One that runs out of steps may have up to 50 meV left. The size correction (after Kumagai and Oba) uses a static permittivity of 9.4 to 16.0 by axis.", "O₂ is taken as no richer than at 1000 K and 1 bar, and all else is at 0 K.", "The remaining notes are on the crystal's structure and ground state.", "In our tests on thirteen oxides of pentavalent V, the gap in r²SCAN was from 13% narrower than the measured one to 30% wider, and more often wider."], "values": {"host_band_gap_eV": 4.48, "stable_charges": null, "transition_levels": [{"charges": "-1/-2", "above_valence_band_eV": null, "below_conduction_band_eV": null}], "formation_energy_with_fermi_level_at_valence_band_top_eV": {"-1": null, "-2": 9.44}, "formation_energy_with_fermi_level_in_mid_gap_eV": null, "growth_for_these_energies": {"favours_the_defect": "most", "chemical_potentials_from_elements_at_0_K_eV": {"Lu": -8.0, "V": -7.09}, "in_equilibrium_with": ["O₂ gas at 1000 K and 1 bar", "solid Lu₂O₃ from the Materials Project"]}, "opposite_growth": {"chemical_potentials_from_elements_at_0_K_eV": {"Lu": -7.72, "V": -3.98}, "in_equilibrium_with": ["solid V₉O₁₇", "solid V₆O₁₃ from the Materials Project"], "adds_to_formation_energy_eV": 2.82}, "unpaired_electrons": {"-1": 1, "-2": 0}}, "structure": {"origin_choice": 2, "cell": {"a": 7.016, "c": 6.215}, "sites": [["Lu", "4a", 0, 0.75, 0.125], ["V", "4b", 0, 0.25, 0.375], ["O", "16h", 0, 0.0631, 0.1996]], "relaxed_in": "r²SCAN", "starting_structure": "a measured one from the Crystallography Open Database"}, "ground_state": {"method": "r²SCAN", "program": "our DFT code", "energy_above_hull_meV_per_atom": 0, "magnetic_order": "none"}, "notes_on_the_results": {"notes": ["Aligned by the mean electrostatic potential, HSE06's valence-band top lies 0.68 eV below r²SCAN's, and its conduction-band bottom 0.51 eV above r²SCAN's, whose gap is 3.28 eV with the supercell's settings. Unless it is said below, a deep level stays put while those edges move, so its depth changes by that edge's shift.", "The formation energies and levels are from single points in our DFT code with r²SCAN, at the same k-point, on the structures that VASP relaxed: the perfect cell's and the defect's at charges of +4, +3, +2, +1, 0, −1 and −2, and also as the trapped hole distorts it. The elements' energies are our DFT code's too, as the chemical potentials are. The structures, the spins, the orbitals that decide which states count and the relaxation that follows a capture are VASP's. So are r²SCAN's own gap and band edges above.", "The charges' crossing (+1/−2) lies 1.93 eV above the valence-band top.", "At a charge of −2, it has 4 O at 2.02 Å, where V had 4 O at 1.71 Å. At a charge of +1, with one unpaired electron and 87% of the atoms' spin on two O, it has 6 O at 2.01 to 2.38 Å, where V had 4 O at 1.71 Å (of which 1 O is now 2.51 Å away), and lies 1.4 Å off the site, and one O atom has moved 1.6 Å off its site. At a charge of +2, it has 6 O at 1.97 to 2.38 Å, where V had 4 O at 1.71 Å (of which 1 O is now 2.47 Å away), and lies 1.6 Å off the site, and one O atom has moved 1.6 Å off its site. At a charge of +3, with one unpaired electron and 89% of the atoms' spin on three O, it has 5 O at 1.96 to 2.33 Å, where V had 4 O at 1.71 Å (of which 2 O are now 2.73 to 2.95 Å away), and lies 1.9 Å off the site, and one O atom has moved 1.6 Å off its site. At a charge of +4, it has 8 O at 2.21 to 2.48 Å, where V had 4 O at 1.71 Å, and lies 1.9 Å off the site, and 2 O atoms have moved 1.3 to 1.5 Å off their sites. At a charge of −1 the defect has the localised hole. 40% of its orbital is on one Lu, with 44% in all on two O nearby. The Lu's 4 bonds to O, of 2.02 Å, shorten by between 0.01 and 0.05 Å. The Lu moves 0.34 Å relative to those neighbours.", "At a charge of 0 it or the atoms near it can rearrange, but the best such structure that was found misses being stable by 0.48 eV where it comes nearest: it has 4 O at 2.00 to 2.17 Å, where V had 4 O at 1.71 Å, and lies 1.1 Å off the site, and one O atom has moved 1.7 Å off its site.", "The following capture's numbers are only for information, and aren't settled, since the energy of one of its two charges isn't. At a charge of +1 the defect can capture an electron from the conduction-band bottom, which frees 2.25 eV. The atoms then move, by 15.3 amu^½ Å in mass-weighted distance, and give 1.60 eV to phonons, so the emission peaks at 0.65 eV. Of that relaxation, 0.28 eV is the correction for the cell's size, mostly for the ions' polarisation beyond it. The motion and its forces are only those within the cell. By the forces that set off that motion, the phonons' mean energy is 47 meV, and so the Huang–Rhys factor is 34. That makes the band 0.65 eV wide at half its height in the cold, and 0.76 eV at 300 K. The two states' parabolas cross 0.07 eV up, which is the classical barrier to capture without light. Any error in HSE06's gap passes into these energies. This capture is at the level (+1/0), 2.23 eV above the valence-band top and 2.25 eV below the conduction-band bottom. That isn't among the levels above, since the state at a charge of 0 misses being stable by 0.48 eV where it comes nearest. In that state, it has 4 O at 2.00 to 2.17 Å, where V had 4 O at 1.71 Å, and lies 1.1 Å off the site, and one O atom has moved 1.7 Å off its site.", "At a charge of −1 the hole settles on Lu, whose 4f levels r²SCAN puts too high, so that charge's energy and levels aren't settled. The closed shell at a charge of 0 came out unstable beside a stable open one, from whose structure it wasn't started. So a lower form or spin of it may have been missed, and its energy and levels aren't settled. That charge may be the lowest in mid-gap, so the energy there isn't settled. Whether a charge more positive than −1 is stable isn't known, since that turns on an energy that this method can't give.", "These numbers aren't settled, and are only for information. The charges that came out stable are +4, +3, +2, +1, −1 and −2. A localised carrier's energy is from an orbital of the distorted cell without it, and moves with its band edge from r²SCAN to HSE06.", "This Lu has no valence electron left to give once the defect's charge is −2, so at +2 and +4 the further holes are on the host's atoms, some of which may have formed a new bond. Only the nearest neighbours are listed, so longer bonds may be left out. In such a compound of V, HSE06's gap may be too wide as well as too narrow, and the levels' depths err with it. The edges' error also passes into the formation energies of charged states, and of those with a shallow or localised carrier.", "At one or more charges, the potentials at the distant atoms, on which the correction for the supercell's size is aligned, disagree among themselves. So that correction is unusually uncertain there, and the values that it's likeliest to spoil aren't given."]}, "run_times": {"this_property": ["Our DFT code, r²SCAN single point, 10 runs: from 7 s (12 atoms, 4×4×4 k-mesh) to 70 s (72 atoms, 1 k-point, spin-polarised, charged cell) on 4 vCPUs, summing to 8.5 min.", "Our DFT code, HSE06 single point (12 atoms, 32 k-points): 12 s on 16 vCPUs (AMD EPYC).", "Our DFT code, r²SCAN single point with band energies, 2 runs (12 atoms, 5×5×5 k-mesh): 6 s (bands at 4 k-points) and 16 s (bands at 16 k-points) on 4 vCPUs.", "Our DFT code, r²SCAN DFPT Γ-point phonons, permittivity and Born charges with their ground state (12 atoms, 4×4×4 k-mesh, further k-points of its own for the field's response): 11 s on 16 vCPUs (AMD EPYC).", "pydefect, finite-size charge corrections, 35 runs: 2 to 6 s each on 4 vCPUs, summing to 97 s.", "Its runs, timed or not, include those on the perfect crystal, and any on an element, but not those behind its hull of competing phases."]}}